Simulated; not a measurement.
{"series": "AlN with 2n Zn on cation sites and n V on cation sites, in a cell of 48 formula units, stress-free", "what_changes": "the number n", "about": "These values are gathered from the members' own records, and the series may have further members that aren't given here. A pair of members is compared in the methods that have both. The methods disagree on it if two put it in opposite orders, each by more than any stated margin, and it's otherwise too close to tell if one is within that margin. Signs are counted likewise. A percentage is null where the mean size is within the margin. Agreement between methods doesn't show that they're right.", "quantities": [{"quantity": "the rock salt phase's energy over the wurtzite phase's, in meV per formula unit", "methods_and_checks": ["DFT, from structures that the learned potential PET-MAD proposed. Each semilocal functional has its own relaxations, and any other method is a single point on those of r²SCAN+rVV10. Rock salt's cations are always quasi-random. The nearest checks against measurements follow, for r²SCAN+rVV10. The dopant's share past which rock salt is lower than wurtzite, against where it first appears in films: 33% off on 4 values (mark 25%). This missed our marks. It's 49% against 35 to 40% in AlScN, 37% against 58% in ZnMgO, and 19% against 30% in AlCrN."], "members": [{"member": "n = 0 (Al48N48)", "r²SCAN+rVV10": 300.9, "r²SCAN": 342.2, "PBEsol": 208.7, "LDA": 194.0, "HSE06": 290.4, "RPA@r²SCAN": 313.4}, {"member": "n = 1 (Al45Zn2VN48)", "r²SCAN+rVV10": 314.4, "r²SCAN": 356.5, "PBEsol": 224.9, "LDA": 211.0, "HSE06": 310.9}, {"member": "n = 2 (Al42Zn4V2N48)", "r²SCAN+rVV10": 347.7, "r²SCAN": 390.5, "PBEsol": 259.8, "LDA": 247.0, "HSE06": 350.8}, {"member": "n = 4 (Al36Zn8V4N48)", "r²SCAN+rVV10": 351.6, "r²SCAN": 395.6, "PBEsol": 271.9, "LDA": 260.3, "HSE06": 366.1}, {"member": "n = 6 (Al30Zn12V6N48)", "r²SCAN+rVV10": 333.3, "r²SCAN": 378.4, "PBEsol": 265.1, "LDA": 254.6, "HSE06": 356.4}, {"member": "n = 8 (Al24Zn16V8N48)", "r²SCAN+rVV10": 323.1, "r²SCAN": 368.8, "PBEsol": 268.6, "LDA": 259.4, "HSE06": 351.6}], "agreement": {"margin": 2.0, "all methods": {"on_each_member's_sign": {"agree": 6, "disagree": 0}, "on_each_pair's_order": {"agree": 11, "disagree": 3, "too_close_to_tell": 1}}, "r²SCAN against r²SCAN+rVV10": {"on_each_member's_sign": {"agree": 6, "disagree": 0}, "on_each_pair's_order": {"agree": 15, "disagree": 0}, "mean_difference": 43.5, "mean_absolute_difference_as_percent_of_the_mean_size": 13.2, "mean_absolute_difference_in_changes_between_members_as_percent_of_their_mean_size": 8.9}, "PBEsol against r²SCAN+rVV10": {"on_each_member's_sign": {"agree": 6, "disagree": 0}, "on_each_pair's_order": {"agree": 12, "disagree": 3}, "mean_difference": -78.7, "mean_absolute_difference_as_percent_of_the_mean_size": 23.9, "mean_absolute_difference_in_changes_between_members_as_percent_of_their_mean_size": 71.7}, "LDA against r²SCAN+rVV10": {"on_each_member's_sign": {"agree": 6, "disagree": 0}, "on_each_pair's_order": {"agree": 11, "disagree": 3, "too_close_to_tell": 1}, "mean_difference": -90.8, "mean_absolute_difference_as_percent_of_the_mean_size": 27.6, "mean_absolute_difference_in_changes_between_members_as_percent_of_their_mean_size": 82.4}, "HSE06 against r²SCAN+rVV10": {"on_each_member's_sign": {"agree": 6, "disagree": 0}, "on_each_pair's_order": {"agree": 13, "disagree": 1, "too_close_to_tell": 1}, "mean_difference": 9.2, "mean_absolute_difference_as_percent_of_the_mean_size": 4.2, "mean_absolute_difference_in_changes_between_members_as_percent_of_their_mean_size": 78.7}}}, {"quantity": "the wurtzite phase's gap, in eV", "methods_and_checks": ["DFT, from structures that the learned potential PET-MAD proposed. Each semilocal functional has its own relaxations, and any other method is a single point on those of r²SCAN+rVV10. The gap counts a defect's level. The nearest checks against measurements follow. The HSE06 gap, against AlScN, AlBN, AlYN and ZnMgO films: 12% off on 13 values (mark 10%); the changes are 39% off; 7 of 8 go the right way. This missed our marks."], "members": [{"member": "n = 0 (Al48N48)", "r²SCAN+rVV10": 4.89, "r²SCAN": 4.9, "PBEsol": 4.11, "LDA": 4.42, "HSE06": 5.63, "G₀W₀@r²SCAN": 6.42}, {"member": "n = 1 (Al45Zn2VN48)", "r²SCAN+rVV10": 1.63, "r²SCAN": 1.63, "PBEsol": 1.42, "LDA": 1.4, "HSE06": 2.66}, {"member": "n = 2 (Al42Zn4V2N48)", "r²SCAN+rVV10": 1.73, "r²SCAN": 1.73, "PBEsol": 1.5, "LDA": 1.48, "HSE06": 2.75}, {"member": "n = 4 (Al36Zn8V4N48)", "r²SCAN+rVV10": 0.57, "r²SCAN": 0.58, "PBEsol": 0.44, "LDA": 0.4, "HSE06": 1.53}, {"member": "n = 6 (Al30Zn12V6N48)", "r²SCAN+rVV10": 0.16, "r²SCAN": 0.18, "PBEsol": 0.12, "LDA": 0.1, "HSE06": 0.93}, {"member": "n = 8 (Al24Zn16V8N48)", "r²SCAN+rVV10": 0.22, "r²SCAN": 0.23, "PBEsol": 0.15, "LDA": 0.12, "HSE06": 0.96}], "agreement": {"margin": 0.03, "all methods": {"on_each_member's_sign": {"agree": 6, "disagree": 0}, "on_each_pair's_order": {"agree": 14, "disagree": 0, "too_close_to_tell": 1}}, "r²SCAN against r²SCAN+rVV10": {"on_each_member's_sign": {"agree": 6, "disagree": 0}, "on_each_pair's_order": {"agree": 15, "disagree": 0}, "mean_difference": 0.00833, "mean_absolute_difference_as_percent_of_the_mean_size": 0.5, "mean_absolute_difference_in_changes_between_members_as_percent_of_their_mean_size": 0.4}, "PBEsol against r²SCAN+rVV10": {"on_each_member's_sign": {"agree": 6, "disagree": 0}, "on_each_pair's_order": {"agree": 14, "disagree": 0, "too_close_to_tell": 1}, "mean_difference": -0.243, "mean_absolute_difference_as_percent_of_the_mean_size": 15.9, "mean_absolute_difference_in_changes_between_members_as_percent_of_their_mean_size": 14.6}, "LDA against r²SCAN+rVV10": {"on_each_member's_sign": {"agree": 6, "disagree": 0}, "on_each_pair's_order": {"agree": 14, "disagree": 0, "too_close_to_tell": 1}, "mean_difference": -0.213, "mean_absolute_difference_as_percent_of_the_mean_size": 13.9, "mean_absolute_difference_in_changes_between_members_as_percent_of_their_mean_size": 8.8}, "HSE06 against r²SCAN+rVV10": {"on_each_member's_sign": {"agree": 6, "disagree": 0}, "on_each_pair's_order": {"agree": 14, "disagree": 0, "too_close_to_tell": 1}, "mean_difference": 0.877, "mean_absolute_difference_as_percent_of_the_mean_size": 57.2, "mean_absolute_difference_in_changes_between_members_as_percent_of_their_mean_size": 8.5}}}, {"quantity": "the barrier to uniform reversal by the layered hexagonal structure, in meV per formula unit", "methods_and_checks": ["DFT, from structures that the learned potential PET-MAD proposed. Each semilocal functional has its own relaxations, and any other method is a single point on those of r²SCAN+rVV10. A barrier is its top over the starting state, so it leaves out the larger climb from any lower structure on the way. Barriers have no measured values. The nearest checks against measurements follow, for r²SCAN+rVV10. The steepest slope of a uniform reversal's energy against its polarisation, in stress-free cells, against alloy films' coercive fields: 4.0 times as large on 9 values (mark 50%). This missed our marks. In clamped AlScN it's 6 times. Films switch by nuclei and moving walls. That slope's relative changes, against those of coercive fields: the changes are 39% off; 12 of 14 go the right way. This met our marks."], "members": [{"member": "n = 0 (Al48N48)", "r²SCAN+rVV10": 226.2, "r²SCAN": 234.8, "PBEsol": 194.5, "LDA": 194.1, "HSE06": 223.6, "RPA@r²SCAN": 243.0}, {"member": "n = 1 (Al45Zn2VN48)", "r²SCAN+rVV10": 213.8, "r²SCAN": 222.8, "PBEsol": 182.2, "LDA": 181.1, "HSE06": 212.9}, {"member": "n = 2 (Al42Zn4V2N48)", "r²SCAN+rVV10": 215.5, "r²SCAN": 224.9, "PBEsol": 184.0, "LDA": 182.7, "HSE06": 216.2}, {"member": "n = 4 (Al36Zn8V4N48)", "note": "Its own record lists a doubt. The search for electronic states lowered the top of the route by the layered hexagonal structure by 0.06 eV a cell in r²SCAN+rVV10 and 0.06 eV a cell in r²SCAN. The lower energy is used, but the atoms weren't relaxed again in that state. In r²SCAN+rVV10 the top of the route by the layered hexagonal structure has almost no gap, for which the run's four k-points are few.", "r²SCAN+rVV10": 222.4, "r²SCAN": 233.7, "PBEsol": 189.9, "LDA": 186.2, "HSE06": 234.4}, {"member": "n = 6 (Al30Zn12V6N48)", "r²SCAN+rVV10": 182.2, "r²SCAN": 193.1, "PBEsol": 153.2, "LDA": 149.5, "HSE06": 190.6}, {"member": "n = 8 (Al24Zn16V8N48)", "r²SCAN+rVV10": 178.5, "r²SCAN": 190.0, "PBEsol": 151.6, "LDA": 147.1, "HSE06": 191.3}], "agreement": {"margin": 2.0, "all methods": {"on_each_member's_sign": {"agree": 6, "disagree": 0}, "on_each_pair's_order": {"agree": 12, "disagree": 1, "too_close_to_tell": 2}}, "r²SCAN against r²SCAN+rVV10": {"on_each_member's_sign": {"agree": 6, "disagree": 0}, "on_each_pair's_order": {"agree": 13, "disagree": 0, "too_close_to_tell": 2}, "mean_difference": 10.1, "mean_absolute_difference_as_percent_of_the_mean_size": 4.9, "mean_absolute_difference_in_changes_between_members_as_percent_of_their_mean_size": 6.3}, "PBEsol against r²SCAN+rVV10": {"on_each_member's_sign": {"agree": 6, "disagree": 0}, "on_each_pair's_order": {"agree": 13, "disagree": 0, "too_close_to_tell": 2}, "mean_difference": -30.5, "mean_absolute_difference_as_percent_of_the_mean_size": 14.8, "mean_absolute_difference_in_changes_between_members_as_percent_of_their_mean_size": 10.0}, "LDA against r²SCAN+rVV10": {"on_each_member's_sign": {"agree": 6, "disagree": 0}, "on_each_pair's_order": {"agree": 14, "disagree": 0, "too_close_to_tell": 1}, "mean_difference": -33.0, "mean_absolute_difference_as_percent_of_the_mean_size": 16.0, "mean_absolute_difference_in_changes_between_members_as_percent_of_their_mean_size": 7.2}, "HSE06 against r²SCAN+rVV10": {"on_each_member's_sign": {"agree": 6, "disagree": 0}, "on_each_pair's_order": {"agree": 12, "disagree": 1, "too_close_to_tell": 2}, "mean_difference": 5.07, "mean_absolute_difference_as_percent_of_the_mean_size": 3.0, "mean_absolute_difference_in_changes_between_members_as_percent_of_their_mean_size": 34.2}}}, {"quantity": "the barrier on the lowest free path found, in meV per formula unit", "methods_and_checks": ["DFT, from structures that the learned potential PET-MAD proposed. Each semilocal functional has its own relaxations, and any other method is a single point on those of r²SCAN+rVV10. A barrier is its top over the starting state, so it leaves out the larger climb from any lower structure on the way. On a free path the rows of atoms needn't reverse in step, so its barrier depends on the cell's size. The main method is r²SCAN+rVV10. The other methods have only the saddle that is highest in the main one. Barriers have no measured values. The nearest checks against measurements follow, for r²SCAN+rVV10. The steepest slope of a uniform reversal's energy against its polarisation, in stress-free cells, against alloy films' coercive fields: 4.0 times as large on 9 values (mark 50%). This missed our marks. In clamped AlScN it's 6 times. Films switch by nuclei and moving walls. That slope's relative changes, against those of coercive fields: the changes are 39% off; 12 of 14 go the right way. This met our marks."], "members": [{"member": "n = 0 (Al48N48)", "r²SCAN+rVV10": 95.0, "r²SCAN": 91.4, "PBEsol": 92.5, "LDA": 96.0, "HSE06": 92.0}, {"member": "n = 1 (Al45Zn2VN48)", "r²SCAN+rVV10": 90.7, "r²SCAN": 87.0, "PBEsol": 88.2, "LDA": 91.8, "HSE06": 87.1}, {"member": "n = 2 (Al42Zn4V2N48)", "r²SCAN+rVV10": 87.9, "r²SCAN": 84.4, "PBEsol": 85.3, "LDA": 88.7, "HSE06": 84.3}, {"member": "n = 4 (Al36Zn8V4N48)", "r²SCAN+rVV10": 89.0, "r²SCAN": 85.4, "PBEsol": 85.5, "LDA": 89.4, "HSE06": 85.2}, {"member": "n = 6 (Al30Zn12V6N48)", "r²SCAN+rVV10": 68.9, "r²SCAN": 65.7, "PBEsol": 65.2, "LDA": 68.8, "HSE06": 64.8}, {"member": "n = 8 (Al24Zn16V8N48)", "r²SCAN+rVV10": 49.1, "r²SCAN": 45.4, "PBEsol": 45.8, "LDA": 49.1, "HSE06": 41.9}], "agreement": {"margin": 2.0, "all methods": {"on_each_member's_sign": {"agree": 6, "disagree": 0}, "on_each_pair's_order": {"agree": 13, "disagree": 0, "too_close_to_tell": 2}}, "r²SCAN against r²SCAN+rVV10": {"on_each_member's_sign": {"agree": 6, "disagree": 0}, "on_each_pair's_order": {"agree": 13, "disagree": 0, "too_close_to_tell": 2}, "mean_difference": -3.55, "mean_absolute_difference_as_percent_of_the_mean_size": 4.4, "mean_absolute_difference_in_changes_between_members_as_percent_of_their_mean_size": 1.0}, "PBEsol against r²SCAN+rVV10": {"on_each_member's_sign": {"agree": 6, "disagree": 0}, "on_each_pair's_order": {"agree": 13, "disagree": 0, "too_close_to_tell": 2}, "mean_difference": -3.02, "mean_absolute_difference_as_percent_of_the_mean_size": 3.8, "mean_absolute_difference_in_changes_between_members_as_percent_of_their_mean_size": 3.3}, "LDA against r²SCAN+rVV10": {"on_each_member's_sign": {"agree": 6, "disagree": 0}, "on_each_pair's_order": {"agree": 13, "disagree": 0, "too_close_to_tell": 2}, "mean_difference": 0.533, "mean_absolute_difference_as_percent_of_the_mean_size": 0.7, "mean_absolute_difference_in_changes_between_members_as_percent_of_their_mean_size": 3.2}, "HSE06 against r²SCAN+rVV10": {"on_each_member's_sign": {"agree": 6, "disagree": 0}, "on_each_pair's_order": {"agree": 13, "disagree": 0, "too_close_to_tell": 2}, "mean_difference": -4.22, "mean_absolute_difference_as_percent_of_the_mean_size": 5.3, "mean_absolute_difference_in_changes_between_members_as_percent_of_their_mean_size": 7.7}}}, {"quantity": "the polarisation that reverses by the layered hexagonal structure, in μC/cm²", "methods_and_checks": ["DFT, from structures that the learned potential PET-MAD proposed. Each semilocal functional has its own relaxations, and any other method is a single point on those of r²SCAN+rVV10. The nearest checks against measurements follow, for r²SCAN+rVV10. The polarisation, against the remanent one of AlScN, AlBN, AlYN, AlGdN, GaScN and ZnMgO films: 7% off on 15 values (mark 10%); the changes are 37% off; 6 of 6 go the right way. This met our marks."], "members": [{"member": "n = 0 (Al48N48)", "r²SCAN+rVV10": 135.0, "r²SCAN": 134.7, "PBEsol": 133.8, "LDA": 136.0}, {"member": "n = 1 (Al45Zn2VN48)", "r²SCAN+rVV10": 134.4, "r²SCAN": 134.1, "PBEsol": 133.3, "LDA": 135.4}, {"member": "n = 2 (Al42Zn4V2N48)", "r²SCAN+rVV10": 133.8, "r²SCAN": 133.5, "PBEsol": 132.8, "LDA": 135.0}, {"member": "n = 4 (Al36Zn8V4N48)", "note": "No value, for a reason that its own record gives."}, {"member": "n = 6 (Al30Zn12V6N48)", "r²SCAN+rVV10": 133.2, "r²SCAN": 132.8}, {"member": "n = 8 (Al24Zn16V8N48)", "r²SCAN+rVV10": 133.8, "r²SCAN": 133.6, "PBEsol": 133.1}], "agreement": {"margin": 0.3, "all methods": {"on_each_member's_sign": {"agree": 5, "disagree": 0}, "on_each_pair's_order": {"agree": 8, "disagree": 0, "too_close_to_tell": 2}}, "r²SCAN against r²SCAN+rVV10": {"on_each_member's_sign": {"agree": 5, "disagree": 0}, "on_each_pair's_order": {"agree": 9, "disagree": 0, "too_close_to_tell": 1}, "mean_difference": -0.3, "mean_absolute_difference_as_percent_of_the_mean_size": 0.2, "mean_absolute_difference_in_changes_between_members_as_percent_of_their_mean_size": 9.5}, "PBEsol against r²SCAN+rVV10": {"on_each_member's_sign": {"agree": 4, "disagree": 0}, "on_each_pair's_order": {"agree": 4, "disagree": 0, "too_close_to_tell": 2}, "mean_difference": -1.0, "mean_absolute_difference_as_percent_of_the_mean_size": 0.7, "mean_absolute_difference_in_changes_between_members_as_percent_of_their_mean_size": 38.1}, "LDA against r²SCAN+rVV10": {"on_each_member's_sign": {"agree": 3, "disagree": 0}, "on_each_pair's_order": {"agree": 3, "disagree": 0}, "mean_difference": 1.07, "mean_absolute_difference_as_percent_of_the_mean_size": 0.8, "mean_absolute_difference_in_changes_between_members_as_percent_of_their_mean_size": 16.7}}}]}